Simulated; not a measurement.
{"formula": "YGa", "space_group": "Cmcm", "property": "relaxed structure and ground state", "method": {"name": "PBE", "program": "VASP 6.6.1", "in_general": "The crystal is relaxed with density functional theory in VASP, a plane-wave PAW code, using PBE, a GGA functional, with spin. DFT starts from a learned potential's guess (PET-MAD or PET-OMat) where that lies near the starting structure, and from the starting structure too where the guess goes far. A few collinear magnetic orders are tried wherever a moment survives, and the relaxation keeps the starting symmetry unless such an order lowers it. All this is at 0 K, for perfectly ordered crystals, without zero-point energy, spin–orbit coupling, a Hubbard U or long-range dispersion forces. VASP gives the energies, forces and stresses, and our own optimiser moves the atoms and the cell, with the stress corrected for the finite cutoff."}, "structure": {"cell": {"a": 4.344, "b": 10.912, "c": 4.073}, "sites": [["Y", "4c", 0, 0.1396, 0.25], ["Ga", "4c", 0, 0.4237, 0.25]], "relaxed_in": "PBE", "starting_structure": "a measured one from the Crystallography Open Database", "before_relaxation": {"space_group": "Cmcm", "cell": {"a": 4.302, "b": 10.86, "c": 4.073}, "sites": [["Y", "4c", 0, 0.138, 0.25], ["Ga", "4c", 0, 0.417, 0.25]]}}, "values": {"volume_Å3_per_atom": 24.13, "density_g_per_cm3": 5.46, "formation_energy_eV_per_atom": -0.674, "band_gap_eV": 0.0, "magnetic_order": "none"}, "measured": ["Measured at an unlisted temperature: a = 4.302 Å, b = 10.860 Å and c = 4.073 Å (Schob and Parthé, Acta Crystallographica 19, 214, 1965; COD 2310244). The relaxed volume is 1.5% larger. In the measured cell, the relaxed fractional coordinates put every atom within 0.08 Å of its measured place."], "notes_on_the_results": {"notes": ["Relaxed YGa: space group Cmcm, 4 atoms in the primitive cell, 24.13 Å³ per atom, 5.46 g/cm³", "Neighbours: Y has 7 Ga (4 at 3.06, 1 at 3.10 and 2 at 3.20 Å) and 6 Y (2 at 3.66 and 4 at 3.83 Å). Ga has 2 Ga at 2.63 Å (101° apart) and 7 Y (4 at 3.06, 1 at 3.10 and 2 at 3.20 Å).", "Formation energy: −0.674 eV per atom, from hcp Y (space group P6_3/mmc) and α-Ga (space group Cmce).", "Magnetism: no moments. No lower state came from starting with parallel or opposed spins.", "Band gap (PBE): none, so it is a metal. The density of states at the Fermi level, averaged over about 0.1 eV, is 0.95 per eV per atom."]}, "run_times": {"this_calculation": ["VASP, PBE single point, 9 runs (light settings): from 13 s (4 atoms, 240 k-points) to 1.9 min (8 atoms, 128 k-points, spin-polarised) on 16 vCPUs, summing to 7.2 min.", "The learned potential PET-OMat, finite-difference Hessian to precondition DFT's relaxation, 2 runs (4 atoms): 9 to 13 s each on 4 vCPUs (Intel Xeon).", "VASP, PBE relaxation, 2 runs (4 atoms): 46 s (200 k-points, 2 steps) and 2.2 min (1,120 k-points, 3 steps) on 16 vCPUs (AMD EPYC).", "VASP, PBE single point with band energies (4 atoms, 480 k-points, bands at 209 k-points): 40 s on 16 vCPUs (AMD EPYC).", "Together these used 2.9 vCPU-hours."]}}